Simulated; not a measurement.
{"formula": "HfCo3P2", "space_group": "C2/m", "property": "electric field gradients and quadrupole couplings", "method": {"name": "r²SCAN", "program": "dft", "known_error": "In our tests on 74 crystals, none a known magnet or with a U, 83 quadrupole couplings lay typically 10% from the measured ones, but small ones can be far off, and in four salts with nearly degenerate d orbitals Fe's Mössbauer splittings were mostly 1.6 to 3 times too large."}, "notes": ["The gradients are for atoms at rest. Vzz is the tensor's principal value of largest size. A coupling is the size of eQVzz/h, for the isotope's tabulated quadrupole moment Q (Stone, IAEA, INDC(NDS)-0833, 2021). A site's number counts its element's sites in the structure's order.", "Spin–orbit coupling is left out, which can move the gradients at and beside Hf. In our tests it moved some heavy elements' by next to nothing, and Bi's in Bi₂Se₃ by over half.", "The gradients are those of the magnetic state, whose order, uneven filling of the orbitals or slight distortion can give a site a gradient or an asymmetry that the structure's symmetry forbids. Where it makes a site's atoms differ, the largest is given. An NQR line leaves out the hyperfine field of that order, which would split it.", "The remaining notes are on the crystal's structure and ground state.", "r²SCAN puts the magnetic metals Cr, Fe and Co too low in energy beside many of their compounds, so one that has been made can seem unstable, most of all where that element is among its competing phases.", "r²SCAN can give a metal moments that are too large, or that the real one lacks, and can choose the wrong order."], "caution": "Some of these results are doubtful; see the notes after them.", "structure": {"cell": {"a": 14.485, "b": 3.552, "c": 8.826, "beta": 107.68}, "sites": [["Hf", "2a", 0, 0, 0], ["Hf", "4i", 0.1531, 0, 0.6904], ["Co", "2d", 0, 0.5, 0.5], ["Co", "4i", 0.0411, 0, 0.3322], ["Co", "4i", 0.2185, 0, 0.391], ["Co", "4i", 0.3217, 0, 0.0375], ["Co", "4i", 0.3799, 0, 0.7981], ["P", "4i", 0.1991, 0, 0.1329], ["P", "4i", 0.3612, 0, 0.5464], ["P", "4i", 0.4614, 0, 0.2178]], "relaxed_in": "r²SCAN", "starting_structure": "a calculated one from the Alexandria database"}, "values": {"sites": {"Hf1": {"Vzz_1e21_V_per_m2": 24.6, "asymmetry": 0.95, "isotope": "177Hf", "quadrupole_coupling_size_MHz": 2003, "highest_NQR_line_MHz": 387}, "Hf2": {"Vzz_1e21_V_per_m2": -8.48, "asymmetry": 0.73, "isotope": "177Hf", "quadrupole_coupling_size_MHz": 691, "highest_NQR_line_MHz": 140}, "Co1": {"Vzz_1e21_V_per_m2": 4.11, "asymmetry": 0.42, "Vzz_axis": "at 89° to its shortest bond (to P)", "isotope": "59Co", "quadrupole_coupling_size_MHz": 41.7, "highest_NQR_line_MHz": 8.78}, "Co2": {"Vzz_1e21_V_per_m2": -2.29, "asymmetry": 0.58, "Vzz_axis": "at 82° to its shortest bond (to P)", "isotope": "59Co", "quadrupole_coupling_size_MHz": 23.2, "highest_NQR_line_MHz": 4.81}, "Co3": {"Vzz_1e21_V_per_m2": -1.66, "asymmetry": 0.25, "Vzz_axis": "at 32° to its shortest bond (to P)", "isotope": "59Co", "quadrupole_coupling_size_MHz": 16.8, "highest_NQR_line_MHz": 3.58}, "Co4": {"Vzz_1e21_V_per_m2": 2.81, "asymmetry": 0.38, "Vzz_axis": "along a", "isotope": "59Co", "quadrupole_coupling_size_MHz": 28.5, "highest_NQR_line_MHz": 6.02}, "Co5": {"Vzz_1e21_V_per_m2": -2.83, "asymmetry": 0.09, "Vzz_axis": "towards a neighbouring P", "isotope": "59Co", "quadrupole_coupling_size_MHz": 28.7, "highest_NQR_line_MHz": 6.15}, "P1": {"Vzz_1e21_V_per_m2": 2.2, "asymmetry": 0.81}, "P2": {"Vzz_1e21_V_per_m2": 1.51, "asymmetry": 0.87}, "P3": {"Vzz_1e21_V_per_m2": 2.82, "asymmetry": 0.22}}}, "ground_state": {"method": "r²SCAN", "program": "dft", "energy_above_hull_meV_per_atom": 38, "magnetic_order": "ferromagnetic", "kind_of_order_is_decided_in_this_method": false}, "notes_on_the_results": {"notes": ["By Löwdin's projections, Co1's d orbitals hold 7.99 electrons, and dxy + dx²−y² − (dxz + dyz)/2 − dz² is +0.03, with z along the axis of Vzz; Co4's d orbitals hold 8.04 electrons, and dxy + dx²−y² − (dxz + dyz)/2 − dz² is +0.13, with z along the axis of Vzz; Co5's d orbitals hold 8.01 electrons, and dxy + dx²−y² − (dxz + dyz)/2 − dz² is −0.02, with z along the axis of Vzz. These counts move charge from anions to cations, so they compare only between sites with like neighbours, and to about 0.03 electron. A positive imbalance makes Vzz more positive, but uneven p orbitals, which aren't counted, often outweigh it.", "At Hf1, Hf2, P1, P2 and P3, a coarser mesh of k-points may change the gradient by up to a quarter, or by 0.04 × 10²¹ V/m² where it is small.", "Where the asymmetry is near 1, Vzz's sign and axis say little.", "The remaining notes are on the crystal's structure and ground state.", "The magnetic order is undecided, since the lowest states are too close to rank with confidence."]}, "run_times": {"this_property": ["r²SCAN single point with electric field gradients, 2 runs (18 atoms, spin-polarised): 99 s (480 k-points) and 6.5 min (972 k-points) on 16 vCPUs.", "r²SCAN single point (18 atoms, 480 k-points, spin-polarised): 3.0 min on 16 vCPUs (AMD EPYC).", "Together these used 3.0 vCPU-hours."]}}